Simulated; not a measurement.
{"material": "amorphous SiO₂/largely crystalline HfO₂ with an oxide layer of 75% B and 25% Pm", "family": "dipole layers between amorphous silica and largely crystalline hafnia", "design": {"dopant": "B", "codopant": "Pm", "share": 25}, "added_cations_1e14_per_cm2": {"B": 5.44, "Pm": 1.81}, "method": "Learned potentials made this structure. NEP89 quenched the two films, and PET-MAD relaxed them, and then, with every mass set to 25 u, melted the middle of the stack at 5000 K, held it at 3200 K for 4.5 ps, cooled it to 1400 K in 9 ps and then to 100 K, and relaxed it. r²SCAN in our DFT code at 500 eV (PAW, Γ point, dipole correction) then relaxed it for up to 12 steps, towards 0.12 eV/Å. Atoms tagged 0 stayed where the potentials put them, and those tagged 2 moved as one body. The undoped stacks' and crystalline oxides' values were calculated beforehand in our DFT code, with the same PAW files. A threshold shift is the vacuum step of a blank, which is the same stack with a layer of HfO₂, less this stack's. The learned potential is poor for open 4f shells, so it melted La in place of Pm, and only the DFT relaxation tells the two apart. There Pm is trivalent, with its 4f electrons held in the core, so their levels are left out of the gap.", "check_against_measurements": "This method missed its check: for six elements, differences between mean shifts were 0.32 V off, where 0.25 was allowed and predicting no change gives 0.44. That supports a large change's direction, and not its size. The other quantities are unchecked. No measured shift was compared for B. No measured shift was compared for Pm.", "limits": "There is no silicon channel, gate metal or fixed charge, and the layer was put at the interface by hand. The potentials have no explicit long-range electrostatics. PET-MAD's energies favour large dipoles more than r²SCAN's do, so it probably exaggerates differences between layers. The slab's free faces can set its gap. The melt's height is fixed by an assumed volume for each oxide, which the added thickness mostly repeats.", "note": "This is one small glass. Its step scatters from glass to glass by 0.6 to 1.2 V, depending on the layer, so only the mean of many is a prediction. A state's shares are as our DFT code divides it among the atoms, and another division would give other shares.", "caution": "Some of these results are doubtful; see the notes after them.", "zero_of_the_shifts": "The blank only adds HfO₂ to HfO₂, which should shift nothing, yet its vacuum step lies 0.26 ± 0.05 V from that of the stack with no layer, for an unknown cause. So the zero of these shifts is unsure by about that much, and those from the blank were mostly more negative than the measured ones.", "threshold_shift_of_all_cells_V": {"mean": -0.311, "standard_error": 0.077, "cells": 128, "mean_from_the_stack_with_no_layer": -0.047}, "r2SCAN": {"vacuum_step_hafnia_less_silica_eV": -2.188, "slab_gap_eV": 3.595, "highest_filled_state_shares": {"Si": 0.01, "O": 0.93, "Hf": 0.01, "B": 0.03, "Pm": 0.02}, "lowest_empty_state_shares": {"Si": 0.0, "O": 0.39, "Hf": 0.6, "B": 0.0, "Pm": 0.0}, "threshold_shift_V": 0.922, "largest_force_left_eV_per_angstrom": 0.066, "dopants": {"B": {"effective_coordination_number": 2.91, "oxygen_bond_angstrom": 1.37, "share_of_its_oxygens_on_Si": 0.28, "share_of_its_oxygens_on_Hf": 0.56}, "Pm": {"effective_coordination_number": 6.26, "oxygen_bond_angstrom": 2.428, "share_of_its_oxygens_on_Si": 0.0, "share_of_its_oxygens_on_Hf": 0.79}}, "Si_O_Si_bridges": 45, "oxygens_on_one_Si": 6, "O_O_bonds": 0}, "structure_from_the_learned_potentials": {"cell_angstrom": [10.5, 10.5, 29.0], "elements": "Si O Si O O O O O O Si O O Si O O O Si O O O Si O O O Si O O O O O Si O Si Si Si Si Si Si O O O O O Si Si O O O Si O O Si O Si Si O O Si O Si O O O O Si O O O O O Si O O O O Hf O O O O Hf O O Hf O Hf Hf O O O O O Hf O Hf O Hf O Hf Hf Hf O Hf O Hf O Hf O Hf O O Hf O O Hf O Hf O O O O O O Hf Hf Hf Hf O O O O Hf O O O O O O O O O Hf O O B B O O Pm O O O B Pm O O O B O O B B O O", "tags": "11010110011110111000000011111010111100011100100100101001100110111001000112222112122212121111211211121212221122211211221112111221122222221111221211111111111111111111", "positions_angstrom": [[8.013, 4.174, 13.642], [8.294, 2.686, 13.016], [9.562, 9.841, 6.584], [10.043, 7.009, 11.63], [8.583, 8.67, 5.976], [10.014, 4.503, 11.024], [1.246, 2.968, 12.42], [3.155, 3.699, 8.139], [9.185, 4.072, 5.879], [3.588, 5.554, 11.523], [2.252, 10.404, 10.312], [0.266, 9.518, 11.731], [7.97, 7.83, 9.696], [2.905, 9.26, 7.871], [4.018, 8.54, 10.191], [5.505, 3.16, 9.956], [2.652, 9.052, 9.469], [1.441, 1.63, 7.574], [7.373, 2.01, 6.058], [2.531, 6.176, 7.589], [7.741, 3.559, 6.51], [5.068, 5.57, 7.868], [2.299, 7.861, 5.648], [6.284, 1.317, 8.33], [1.771, 10.089, 11.868], [1.363, 3.165, 9.884], [9.41, 8.573, 9.64], [4.566, 4.402, 12.071], [7.62, 0.136, 12.398], [8.574, 0.166, 7.6], [6.9, 9.173, 12.404], [7.752, 3.458, 8.165], [4.093, 8.422, 11.829], [6.849, 2.554, 9.236], [4.83, 2.945, 11.445], [7.437, 1.704, 12.047], [7.122, 0.737, 7.073], [2.515, 6.272, 5.971], [0.587, 4.054, 7.594], [2.699, 8.918, 12.48], [3.381, 2.232, 11.526], [3.692, 5.679, 9.932], [2.121, 0.061, 5.67], [1.067, 1.28, 6.005], [9.044, 5.76, 11.298], [4.037, 5.784, 5.494], [10.129, 0.573, 5.671], [1.437, 8.01, 9.866], [3.575, 5.255, 8.423], [0.416, 9.106, 7.095], [5.869, 2.061, 12.295], [7.108, 8.424, 6.674], [8.008, 5.296, 12.449], [5.492, 5.781, 6.308], [1.964, 9.177, 6.545], [7.188, 8.432, 10.979], [5.286, 9.322, 12.417], [1.657, 3.068, 8.311], [7.347, 8.009, 8.234], [1.028, 4.027, 11.223], [8.186, 6.236, 9.999], [6.373, 9.893, 6.515], [4.163, 6.867, 12.233], [1.996, 5.255, 11.676], [0.064, 8.257, 10.725], [0.985, 2.749, 5.296], [1.237, 5.369, 5.423], [7.782, 2.037, 10.475], [6.233, 7.219, 6.042], [6.572, 4.59, 5.982], [0.334, 4.105, 5.993], [7.417, 4.252, 19.532], [4.605, 3.542, 15.523], [2.379, 8.13, 21.883], [0.616, 3.196, 23.698], [4.128, 7.016, 22.17], [5.873, 5.609, 21.684], [9.962, 9.572, 17.772], [6.642, 3.482, 16.7], [7.632, 0.389, 23.635], [6.048, 0.071, 19.646], [4.124, 3.2, 23.697], [0.622, 0.387, 23.641], [4.121, 1.765, 22.172], [0.563, 9.498, 19.991], [0.628, 7.013, 22.177], [9.372, 5.507, 19.512], [7.619, 3.199, 23.694], [6.301, 1.148, 17.873], [9.411, 6.866, 17.886], [4.075, 6.629, 20.097], [0.702, 4.347, 19.671], [9.37, 4.349, 23.271], [7.661, 1.522, 20.017], [5.828, 5.589, 19.544], [2.366, 0.352, 21.686], [9.418, 0.138, 19.557], [0.868, 5.446, 16.232], [0.38, 0.43, 16.477], [2.369, 4.348, 23.272], [2.27, 0.175, 19.613], [5.871, 2.88, 21.876], [0.807, 8.138, 18.445], [4.12, 5.64, 23.638], [0.617, 1.762, 22.169], [4.134, 8.448, 23.698], [7.739, 2.799, 18.212], [0.531, 6.824, 20.003], [5.872, 4.35, 23.266], [7.627, 8.449, 23.696], [5.878, 8.132, 21.875], [7.394, 8.046, 17.945], [9.35, 4.086, 17.949], [9.37, 5.609, 21.691], [2.622, 5.229, 19.619], [6.574, 4.173, 14.375], [9.38, 9.601, 23.267], [9.381, 8.13, 21.883], [4.146, 1.053, 19.872], [0.634, 1.605, 19.97], [7.783, 7.331, 15.857], [0.632, 8.445, 23.704], [4.319, 4.179, 19.256], [0.509, 2.882, 18.178], [9.558, 6.221, 15.778], [7.623, 1.765, 22.165], [5.88, 9.598, 23.267], [7.656, 6.779, 19.962], [0.284, 9.952, 14.791], [5.875, 0.356, 21.684], [7.618, 5.641, 23.644], [7.627, 7.016, 22.171], [4.124, 0.389, 23.64], [2.369, 2.877, 21.886], [9.376, 0.355, 21.68], [2.364, 5.604, 21.688], [2.638, 8.98, 18.687], [9.36, 1.487, 17.99], [5.986, 6.604, 17.858], [5.504, 8.973, 18.696], [0.622, 5.638, 23.648], [2.379, 9.598, 23.272], [7.832, 9.441, 19.503], [9.37, 2.883, 21.878], [5.934, 3.758, 15.503], [6.04, 0.081, 16.889], [0.436, 2.331, 16.212], [5.527, 7.781, 15.182], [4.101, 2.411, 17.316], [7.028, 9.68, 16.716], [2.228, 4.067, 17.64], [1.977, 0.845, 12.83], [0.602, 8.689, 15.22], [4.106, 8.235, 16.862], [1.463, 8.673, 16.349], [7.372, 8.323, 13.703], [10.49, 7.582, 14.756], [2.24, 2.057, 12.278], [9.11, 4.669, 14.702], [4.77, 0.095, 16.434], [1.798, 5.305, 17.132], [6.831, 7.831, 14.896], [1.932, 1.088, 17.807], [2.285, 6.382, 17.899]]}, "structure_after_r2SCAN": {"cell_angstrom": [10.5, 10.5, 29.0], "elements": "Si O Si O O O O O O Si O O Si O O O Si O O O Si O O O Si O O O O O Si O Si Si Si Si Si Si O O O O O Si Si O O O Si O O Si O Si Si O O Si O Si O O O O Si O O O O O Si O O O O Hf O O O O Hf O O Hf O Hf Hf O O O O O Hf O Hf O Hf O Hf Hf Hf O Hf O Hf O Hf O Hf O O Hf O O Hf O Hf O O O O O O Hf Hf Hf Hf O O O O Hf O O O O O O O O O Hf O O B B O O Pm O O O B Pm O O O B O O B B O O", "tags": "11010110011110111000000011111010111100011100100100101001100110111001000112222112122212121111211211121212221122211211221112111221122222221111221211111111111111111111", "positions_angstrom": [[8.172, 4.173, 13.542], [8.363, 2.659, 12.968], [9.562, 9.841, 6.584], [10.097, 6.958, 11.566], [8.583, 8.67, 5.976], [10.04, 4.451, 10.986], [1.314, 2.997, 12.427], [3.155, 3.699, 8.139], [9.185, 4.072, 5.879], [3.592, 5.553, 11.517], [2.279, 10.39, 10.305], [0.333, 9.444, 11.715], [8.052, 7.81, 9.641], [2.905, 9.26, 7.871], [4.1, 8.579, 10.192], [5.514, 3.17, 9.954], [2.714, 9.049, 9.469], [1.441, 1.63, 7.574], [7.373, 2.01, 6.058], [2.531, 6.176, 7.589], [7.741, 3.559, 6.51], [5.068, 5.57, 7.868], [2.299, 7.861, 5.648], [6.284, 1.317, 8.33], [1.814, 10.071, 11.86], [1.4, 3.142, 9.889], [9.504, 8.526, 9.578], [4.552, 4.391, 12.078], [7.674, 0.143, 12.344], [8.574, 0.166, 7.6], [7.039, 9.147, 12.335], [7.752, 3.458, 8.165], [4.185, 8.42, 11.824], [6.847, 2.559, 9.222], [4.852, 2.946, 11.441], [7.471, 1.706, 12.005], [7.122, 0.737, 7.073], [2.515, 6.272, 5.971], [0.587, 4.054, 7.594], [2.822, 8.976, 12.494], [3.428, 2.19, 11.521], [3.709, 5.686, 9.929], [2.121, 0.061, 5.67], [1.067, 1.28, 6.005], [9.092, 5.728, 11.212], [4.037, 5.784, 5.494], [10.129, 0.573, 5.671], [1.536, 7.965, 9.868], [3.575, 5.255, 8.423], [0.416, 9.106, 7.095], [5.916, 2.086, 12.292], [7.108, 8.424, 6.674], [8.042, 5.281, 12.353], [5.492, 5.781, 6.308], [1.964, 9.177, 6.545], [7.268, 8.438, 10.899], [5.423, 9.225, 12.457], [1.657, 3.068, 8.311], [7.347, 8.009, 8.234], [1.063, 4.022, 11.211], [8.25, 6.211, 9.914], [6.373, 9.893, 6.515], [4.169, 6.864, 12.23], [1.996, 5.279, 11.652], [0.14, 8.209, 10.682], [0.985, 2.749, 5.296], [1.237, 5.369, 5.423], [7.798, 2.042, 10.441], [6.233, 7.219, 6.042], [6.572, 4.59, 5.982], [0.334, 4.105, 5.993], [7.905, 4.11, 19.332], [4.858, 3.556, 15.503], [2.841, 7.983, 21.594], [1.078, 3.05, 23.409], [4.59, 6.869, 21.88], [6.336, 5.463, 21.394], [10.459, 9.465, 17.492], [6.909, 3.46, 16.652], [8.094, 0.243, 23.345], [6.507, -0.071, 19.362], [4.586, 3.054, 23.407], [1.084, 0.24, 23.351], [4.584, 1.618, 21.882], [1.019, 9.364, 19.711], [1.09, 6.866, 21.887], [9.824, 5.379, 19.228], [8.082, 3.052, 23.404], [6.7, 1.039, 17.605], [9.876, 6.754, 17.631], [4.538, 6.472, 19.808], [1.142, 4.227, 19.363], [9.832, 4.202, 22.982], [8.114, 1.383, 19.732], [6.282, 5.412, 19.263], [2.828, 0.206, 21.397], [9.883, 0.018, 19.255], [1.241, 5.198, 16.072], [0.844, 0.315, 16.174], [2.832, 4.201, 22.982], [2.718, 0.052, 19.327], [6.334, 2.734, 21.587], [1.279, 8.014, 18.176], [4.582, 5.493, 23.348], [1.08, 1.616, 21.88], [4.596, 8.301, 23.408], [8.161, 2.679, 17.979], [1.024, 6.687, 19.718], [6.335, 4.203, 22.976], [8.089, 8.302, 23.406], [6.34, 7.986, 21.585], [7.792, 7.914, 17.672], [9.754, 3.963, 17.67], [9.833, 5.462, 21.401], [3.082, 5.093, 19.334], [6.811, 4.278, 14.387], [9.843, 9.454, 22.978], [9.843, 7.984, 21.593], [4.6, 0.93, 19.586], [1.072, 1.475, 19.68], [8.239, 7.234, 15.631], [1.095, 8.299, 23.414], [4.772, 3.996, 19.024], [0.943, 2.782, 17.85], [9.999, 6.087, 15.558], [8.085, 1.618, 21.876], [6.343, 9.451, 22.977], [8.098, 6.647, 19.673], [0.687, 9.749, 14.548], [6.337, 0.209, 21.394], [8.081, 5.495, 23.354], [8.09, 6.869, 21.881], [4.586, 0.243, 23.35], [2.831, 2.73, 21.597], [9.838, 0.209, 21.39], [2.826, 5.458, 21.398], [3.108, 8.851, 18.443], [9.797, 1.372, 17.685], [6.395, 6.463, 17.605], [5.937, 8.828, 18.429], [1.084, 5.491, 23.359], [2.841, 9.452, 22.982], [8.289, 9.324, 19.196], [9.832, 2.736, 21.588], [6.174, 3.794, 15.48], [6.416, -0.044, 16.641], [0.894, 2.21, 15.904], [5.944, 7.627, 15.055], [4.53, 2.235, 17.183], [7.415, 9.575, 16.455], [2.726, 3.904, 17.401], [1.965, 0.852, 12.796], [1.1, 8.521, 14.988], [4.527, 8.107, 16.66], [1.996, 8.566, 16.086], [7.693, 8.292, 13.545], [11.032, 7.374, 14.558], [2.276, 2.057, 12.258], [9.419, 4.606, 14.458], [5.121, -0.042, 16.256], [2.272, 5.126, 16.87], [7.231, 7.731, 14.725], [2.402, 0.994, 17.535], [2.786, 6.237, 17.575]]}, "notes_on_the_results": {"known_limit": "Where our DFT code holds a lanthanide's 4f shell in the core, it uses pslibrary's PAW files with an added f projector. That projector was set by agreement with VASP, so a repeat in VASP isn't wholly independent. "}, "run_times": ["melt and quench of 2 cells with the learned potential PET-MAD, 64 runs (164 atoms): 3,337 to 7,454 s each on 4 vCPUs (AMD EPYC).", "r²SCAN relaxation in our DFT code, 128 runs (164 atoms): 127 to 736 s each on 16 vCPUs (AMD EPYC, Intel Xeon).", "HSE06 single point in our DFT code, 4 runs (164 atoms): 388 to 731 s each on 16 vCPUs (AMD EPYC, Intel Xeon)."]}